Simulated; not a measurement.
{"formula": "Ra2CuO2Br", "space_group": "R-3m", "property": "refractive index and optical absorption", "method": {"name": "r²SCAN+rVV10 by independent particles, moved to HSE06's gap, without excitons, local fields, phonons or spin–orbit coupling", "program": "dft", "known_error": "In our tests on 54 crystals with direct gaps over 1.2 eV, it missed the refractive index measured below the gap by 3% on average, while Abbe numbers were about a quarter too high, and absorption near the edge was often only half the measured."}, "notes": ["The onsets share the error of HSE06's gap. In our tests on 80 compounds of Cu or Ag, HSE06 missed the measured gap by 0.35 eV on average, and was usually too narrow.", "Coordinates of k are in the reciprocal axes of the conventional cell.", "The remaining notes are on the crystal's structure and ground state.", "Nearly all the compounds of Ra from which the hull is built are copies of like elements' compounds, so a missing competing phase is likelier than usual.", "r²SCAN+rVV10 puts Cu's and Ag's filled d levels too high, so such a compound's gap is typically 0.8 to 1.5 eV too narrow, and can close."], "structure": {"cell": {"a": 4.425, "c": 29.529}, "sites": [["Ra", "6c", 0, 0, 0.2491], ["Cu", "3a", 0, 0, 0], ["O", "6c", 0, 0, 0.0604], ["Br", "3b", 0, 0, 0.5]], "relaxed_in": "r²SCAN+rVV10", "starting_structure": "a guess, made by putting other elements into another crystal's structure, with its cell estimated from like compounds, by learned potentials and a fit to DFT's volumes"}, "values": {"refractive_index_at_long_wavelengths": 1.86, "electronic_permittivity": 3.45, "refractive_index_at_589_nm": 1.91, "refractive_index_at_589_nm_by_polarisation": {"across c": 1.93, "along c": 1.87}, "birefringence_at_long_wavelengths": 0.046, "birefringence_at_589_nm": 0.061, "abbe_number": 23, "onset_of_direct_absorption_at_1_per_μm_eV": 3.87, "onset_above_band_gap_eV": 0.36, "onset_of_direct_absorption_at_10_per_μm_eV": 4.65, "direct_absorption_at_589_nm_per_μm": 0, "efficiency_of_an_ideal_solar_cell_0.5_μm_thick_by_direct_absorption_percent": 0.2}, "ground_state": {"method": "r²SCAN+rVV10", "program": "dft", "energy_above_hull_meV_per_atom": 0, "magnetic_order": "none"}, "notes_on_the_results": {"notes": ["Every transition is moved up by 1.29 eV, which makes the least direct gap 3.70 eV, as in HSE06. The band gap in HSE06 is 3.50 eV, and without phonons nothing is absorbed between the two.", "The transition across r²SCAN+rVV10's least direct gap, at the zone-boundary point k = (0.5, 0, 0.5), is weak: its Kane energy 2|p|²/m is 0.02 eV, as a mean over polarisations (0.03 across c and 0.00 along c). The first transition at that point whose mean Kane energy is 1 eV or more lies 0.92 eV higher.", "Some polarisation reaches 1 per μm at 3.81 eV, and at 3.91 eV all of them do, a spread of 0.09 eV. By axis, it is first reached at 3.81 eV across c and 3.91 eV along c.", "Up to 11 eV, the mean ε₂, smoothed by 0.1 eV, has 5 peaks, of which the lowest in energy and the most prominent are 0.80 at 4.1 eV, 3.7 at 5.0 eV, 4.9 at 8.4 eV and 4.1 at 9.7 eV."]}, "run_times": {"this_property": ["HSE06 single point with band energies (6 atoms, 50 k-points, bands at 3 k-points): 14 s on 16 vCPUs (Intel Xeon).", "r²SCAN+rVV10 single point with independent-particle optics, 2 runs (6 atoms, 100 k-points): 22 s (1 k-point for the optics, 22 empty bands) and 2.7 min (41 empty bands, k·p interpolation between the k-points) on 4 vCPUs (Intel Xeon).", "Together these used 16 vCPU-minutes."]}}